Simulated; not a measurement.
{"formula": "Sc5Si3", "space_group": "I4/mcm", "property": "magnetic ordering temperature, exchange couplings and magnons", "method": {"name": "r²SCAN linear response, with a classical Monte Carlo", "program": "The DFT code and UppASD 6.0.2"}, "notes": ["The spins are turned slightly, with all the electrons free to relax, and the energy is mapped on E = −Σ J e·e over pairs of unit vectors, so a positive J favours parallel spins.", "The Curie–Weiss temperature is much rougher than an ordering temperature, and can have the wrong sign where couplings compete.", "A coupling's neighbours are the number of such pairs that an atom of its first site has, on average.", "An element's sites are numbered as they come in the structure."], "caution": "Some of these results are doubtful; see the notes after them.", "values": {"curie_temperature_K": 83, "mean_field_temperature_K": 172, "curie_weiss_temperature_K": 165, "model_keeps_the_order": true, "magnon_bandwidth_meV": 423, "mean_spins_with_what_they_induce_μB": {"Sc1": 0.39, "Sc2": 0.4}, "chief_couplings": [{"pair": "Sc1–Sc1", "distance_Å": 2.72, "neighbours": 2, "J_meV": 13.1}, {"pair": "Sc2–Sc2", "distance_Å": 3.05, "neighbours": 1, "J_meV": 22.5}, {"pair": "Sc2–Sc2", "distance_Å": 3.23, "neighbours": 2, "J_meV": 3.0}, {"pair": "Sc2–Sc2", "distance_Å": 3.38, "neighbours": 2, "J_meV": 2.5}, {"pair": "Sc2–Sc2", "distance_Å": 3.47, "neighbours": 2, "J_meV": 3.3}, {"pair": "Sc2–Sc2", "distance_Å": 6.31, "neighbours": 1, "J_meV": -3.9}, {"pair": "Sc1–Sc2", "distance_Å": 3.43, "neighbours": 8, "J_meV": 3.8}]}, "structure": {"cell": {"a": 10.64, "c": 5.433}, "sites": [["Sc", "4b", 0, 0.5, 0.25], ["Sc", "16k", 0.0821, 0.2152, 0], ["Si", "4a", 0, 0, 0.25], ["Si", "8h", 0.1591, 0.6591, 0]], "relaxed_in": "r²SCAN", "starting_structure": "a calculated one from the Alexandria database"}, "ground_state": {"method": "r²SCAN", "program": "dft", "energy_above_hull_meV_per_atom": 52, "magnetic_order": "ferromagnetic"}, "notes_on_the_results": {"notes": ["No d or f shell in it has a moment of over 0.25 μB, so the model takes the atoms with the largest moments for its spins. Such moments needn't act as rigid spins, so its temperatures may be far off.", "In this calculation it is a metal.", "All of one atom's couplings add up to: Sc1 +55.1, Sc2 +39.5 meV. The model fades them out between 12 and 24 Å, and each sum is of the faded ones, though the chief couplings are given whole.", "In the model this order is stable against every small turn, so no spiral, canting or other order lies lower.", "Moments this small change their size as they turn, which the model leaves out, so the temperatures may be wrong by a factor of two or more. Couplings that oppose this order cancel 44% of those that favour it. The Monte Carlo's figure is sensitive to errors in that share.", "The magnons are from linear spin-wave theory without anisotropy, and the stiffness D of ħω = Dq² is 232 meV Å². That is an exchange stiffness A of 1.2 pJ/m. But the long waves depend too much on distant couplings for that to be given as a value. The higher magnons would be broadened by the electrons' spin flips. The model holds these small moments at a fixed size, so its magnons may be far off.", "The response is on a k-mesh of 360 points, with a smearing of 0.1 eV.", "A metal's distant couplings converge slowly. In our test on 142 metals of up to 16 atoms, by the force theorem, a k-mesh 1.5 times as fine, with the couplings faded out by 36 Å, changed the mean-field temperature by a median 1%. It changed those stiffnesses and magnon speeds that we would give as values by a median 3%, and one in ten by over 14%, and it reversed the order's stability against small turns in 9 of the metals.", "The remaining notes are on the crystal's structure and ground state.", "The crystal lies 52 meV per atom above another structure of this formula, one from the Materials Project in space group P6_3/mcm.", "DFT often gives a metal weak moments that the real one lacks, so this one's may not be real."]}, "run_times": {"this_property": ["r²SCAN single point (16 atoms, 45 k-points, spin-polarised, light settings): 12 s on 4 vCPUs (AMD EPYC).", "r²SCAN single point with exchange couplings (16 atoms, 360 k-points, spin-polarised): 14 min on 16 vCPUs (Intel Xeon).", "UppASD, classical Heisenberg Monte Carlo temperature scan with the model's ground state and spin waves (10 spins and 9,412 couplings per cell, supercells of some thousands of spins): 13 min on 4 vCPUs (AMD EPYC).", "Together these used 4.7 vCPU-hours."]}}